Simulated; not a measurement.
{"formula": "Pt", "space_group": "R-3m", "property": "electric field gradients and quadrupole couplings", "method": {"name": "r²SCAN", "program": "dft", "known_error": "These runs use's own PAW data, which differ from the ground state's."}, "notes": ["The gradients are for atoms at rest. Vzz is the tensor's principal value of largest size. A site's number counts its element's sites in the structure's order.", "Spin–orbit coupling is left out, which can move the gradients at and beside Pt. In our tests it moved some heavy elements' by next to nothing, and Bi's in Bi₂Se₃ by over half."], "caution": "Some of these results are doubtful; see the notes after them.", "values": {"sites": {"Pt1": {"Vzz_1e21_V_per_m2": -4.21, "asymmetry": 0.0, "Vzz_axis": "along c"}, "Pt2": {"Vzz_1e21_V_per_m2": -3.33, "asymmetry": 0.0, "Vzz_axis": "along c"}}}, "structure": {"cell": {"a": 2.75, "c": 21.107}, "sites": [["Pt", "3a", 0, 0, 0], ["Pt", "6c", 0, 0, 0.2227]], "relaxed_in": "r²SCAN", "starting_structure": "a calculated one from the Open Quantum Materials Database"}, "ground_state": {"method": "r²SCAN", "program": "dft", "energy_above_hull_meV_per_atom": 44, "magnetic_order": "none"}, "notes_on_the_results": {"notes": ["At Pt2, a coarser mesh of k-points changes the gradient by 7%.", "By Löwdin's projections in the DFT code, Pt1's d orbitals hold 8.94 electrons, and dxy + dx²−y² − (dxz + dyz)/2 − dz² is −0.11, with z along the axis of Vzz; Pt2's d orbitals hold 8.94 electrons, and dxy + dx²−y² − (dxz + dyz)/2 − dz² is −0.10, with z along the axis of Vzz. These counts move charge from anions to cations, so they compare only between sites with like neighbours, and to about 0.03 electron. A positive imbalance makes Vzz more positive, but uneven p orbitals, which aren't counted, often outweigh it.", "The gradient at Pt1 and Pt2 is what is left of large parts that cancel.", "We haven't compared a gradient at Pt1 and Pt2 with measurement, so the known error doesn't cover it.", "The remaining notes are on the crystal's structure and ground state.", "Another structure of this formula, a measured one (COD 4334349) in space group Fm-3m, lies 42 meV per atom below the crystal."]}, "run_times": {"this_property": ["r²SCAN single point with electric field gradients (3 atoms, 25,600 k-points): 2.0 min on 4 vCPUs (Intel Xeon).", "r²SCAN single point with electric field gradients on a coarser k-mesh as a check (3 atoms, 10,800 k-points): 67 s on 4 vCPUs (Intel Xeon).", "r²SCAN single point (3 atoms, 5,488 k-points): 15 s on 4 vCPUs (AMD EPYC).", "Together these used 13 vCPU-minutes."]}}